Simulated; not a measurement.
{"series": "Adatoms on monolayer MoS₂ under 2% biaxial tension", "what_changes": "what is put in", "about": "These values are gathered from the members' own records, and the series may have further members that aren't given here. A pair of members is compared in the methods that have both. The methods disagree on it if two put it in opposite orders, each by more than any stated margin, and it's otherwise too close to tell if one is within that margin. Signs are counted likewise. A percentage is null where the mean size is within the margin. Agreement between methods doesn't show that they're right.", "quantities": [{"quantity": "the neutral defect's formation energy, with every element from its own phase, in eV", "methods_and_checks": ["Plane-wave DFT, of single defects or pairs in free-standing monolayers, in cells of 72 to 252 sites at Γ, with no spin–orbit coupling. Each charge's lowest shape and spin was searched for, and charged cells are corrected to a lone defect. HSE06, r²SCAN+rVV10 and rev-vdW-DF2 are relaxed on their own lattices. The screened hybrid, whose exact exchange follows the sheet's screening, is a single point on HSE06's structure. X_Y is X on a site of Y, v a vacancy, ad an adatom and i an interstitial. The levels missed their lab check, by about 15% of the gap against 12 that were measured on substrates, and ordered those no better than chance. HSE06's type of doping was right in 24 of 26 cases. No formation energy was checked against a measurement."], "members": [{"member": "H_ad", "HSE06": 1.49, "r²SCAN+rVV10": 1.48, "rev-vdW-DF2": 1.56}, {"member": "C_ad", "note": "At the charge 0, r²SCAN+rVV10 has another shape or spin than HSE06, and rev-vdW-DF2 starts from that. At the charge 0 the same atoms were 2.2 eV lower as another defect, in HSE06, which isn't counted.", "HSE06": 5.6, "r²SCAN+rVV10": 5.4, "rev-vdW-DF2": 5.17}, {"member": "N_ad", "note": "At the charge 0 the same atoms were 1.3 eV lower as another defect, in HSE06, which isn't counted.", "HSE06": 3.99, "r²SCAN+rVV10": 3.57, "rev-vdW-DF2": 3.45}, {"member": "O_ad", "HSE06": -0.38, "r²SCAN+rVV10": -0.61, "rev-vdW-DF2": -0.61}, {"member": "F_ad", "HSE06": -0.29, "r²SCAN+rVV10": -0.56, "rev-vdW-DF2": -0.58}, {"member": "Na_ad", "note": "A carrier spreads over the cell, so this value depends on the cell's size. In r²SCAN+rVV10 it moves by +0.24 eV from Γ to the zone's boundary.", "HSE06": -0.56, "r²SCAN+rVV10": -0.81, "rev-vdW-DF2": -0.6}, {"member": "Al_ad", "note": "A carrier spreads over the cell, so this value depends on the cell's size. In r²SCAN+rVV10 it moves by +0.23 eV from Γ to the zone's boundary.", "HSE06": 1.73, "r²SCAN+rVV10": 1.74, "rev-vdW-DF2": 1.44}, {"member": "S_ad", "HSE06": 1.12, "r²SCAN+rVV10": 1.01, "rev-vdW-DF2": 1.01}, {"member": "Cl_ad", "HSE06": 0.76, "r²SCAN+rVV10": 0.45, "rev-vdW-DF2": 0.42}, {"member": "K_ad", "note": "A carrier spreads over the cell, so this value depends on the cell's size. In r²SCAN+rVV10 it moves by +0.25 eV from Γ to the zone's boundary.", "HSE06": -1.18, "r²SCAN+rVV10": -1.48, "rev-vdW-DF2": -1.22}, {"member": "Ti_ad", "note": "At the charge 0 the same atoms were 0.4 eV lower as another defect, in HSE06, which isn't counted. ", "HSE06": 1.99, "r²SCAN+rVV10": 2.17, "rev-vdW-DF2": 2.53}, {"member": "Ni_ad", "note": "Its reservoir is a metal that HSE06 suits poorly.", "HSE06": 1.41, "r²SCAN+rVV10": 1.49, "rev-vdW-DF2": 1.37}, {"member": "Cu_ad", "note": "The defect overlaps its images, so this value depends on the cell's size. In r²SCAN+rVV10 it moves by +0.14 eV from Γ to the zone's boundary.", "HSE06": 1.85, "r²SCAN+rVV10": 2.1, "rev-vdW-DF2": 2.07}, {"member": "Mo_ad", "note": "At the charge 0, r²SCAN+rVV10 has another shape or spin than HSE06, and rev-vdW-DF2 starts from that. At the charge 0 the same atoms were 0.7 eV lower as another defect, in HSE06, which isn't counted.", "HSE06": 4.33, "r²SCAN+rVV10": 4.55, "rev-vdW-DF2": 4.46}, {"member": "Pd_ad", "note": "Its reservoir is a metal that HSE06 suits poorly.", "HSE06": 1.21, "r²SCAN+rVV10": 1.65, "rev-vdW-DF2": 1.56}, {"member": "In_ad", "note": "A carrier spreads over the cell, so this value depends on the cell's size. In r²SCAN+rVV10 it moves by +0.23 eV from Γ to the zone's boundary.", "HSE06": 0.87, "r²SCAN+rVV10": 0.82, "rev-vdW-DF2": 0.74}, {"member": "Sb_ad", "note": "At the charge 0, r²SCAN+rVV10 has another shape or spin than HSE06, and rev-vdW-DF2 starts from that.", "HSE06": 2.46, "r²SCAN+rVV10": 2.49, "rev-vdW-DF2": 2.41}, {"member": "Hf_ad", "note": "In HSE06 the neutral adatom has moved one of the sheet's atoms 1.9 Å off its site, so this isn't a plain adatom's value.", "HSE06": 1.9, "r²SCAN+rVV10": 1.94, "rev-vdW-DF2": 1.94}, {"member": "Pt_ad", "note": "Its reservoir is a metal that HSE06 suits poorly.", "HSE06": 2.46, "r²SCAN+rVV10": 2.84, "rev-vdW-DF2": 2.67}, {"member": "Au_ad", "HSE06": 2.46, "r²SCAN+rVV10": 2.76, "rev-vdW-DF2": 2.45}, {"member": "Bi_ad", "HSE06": 2.24, "r²SCAN+rVV10": 2.21, "rev-vdW-DF2": 2.36}], "agreement": {"margin": 0.1, "all methods": {"on_each_member's_sign": {"agree": 21, "disagree": 0}, "on_each_pair's_order": {"agree": 189, "disagree": 6, "too_close_to_tell": 15}}, "r²SCAN+rVV10 against HSE06": {"on_each_member's_sign": {"agree": 21, "disagree": 0}, "on_each_pair's_order": {"agree": 197, "disagree": 2, "too_close_to_tell": 11}, "mean_difference": -0.0119, "mean_absolute_difference_as_percent_of_the_mean_size": 10.2, "mean_absolute_difference_in_changes_between_members_as_percent_of_their_mean_size": 15.5}, "rev-vdW-DF2 against HSE06": {"on_each_member's_sign": {"agree": 21, "disagree": 0}, "on_each_pair's_order": {"agree": 190, "disagree": 5, "too_close_to_tell": 15}, "mean_difference": -0.041, "mean_absolute_difference_as_percent_of_the_mean_size": 10.5, "mean_absolute_difference_in_changes_between_members_as_percent_of_their_mean_size": 16.3}}}, {"quantity": "the (+1/0) level, in eV above the middle of each method's own gap", "methods_and_checks": ["Plane-wave DFT, of single defects or pairs in free-standing monolayers, in cells of 72 to 252 sites at Γ, with no spin–orbit coupling. Each charge's lowest shape and spin was searched for, and charged cells are corrected to a lone defect. HSE06, r²SCAN+rVV10 and rev-vdW-DF2 are relaxed on their own lattices. The screened hybrid, whose exact exchange follows the sheet's screening, is a single point on HSE06's structure. X_Y is X on a site of Y, v a vacancy, ad an adatom and i an interstitial. The levels missed their lab check, by about 15% of the gap against 12 that were measured on substrates, and ordered those no better than chance. HSE06's type of doping was right in 24 of 26 cases. No formation energy was checked against a measurement."], "members": [{"member": "H_ad", "note": "HSE06's gap is 1.75 eV.", "HSE06": 0.26, "screened hybrid": 0.22, "r²SCAN+rVV10": 0.19, "rev-vdW-DF2": 0.21}, {"member": "C_ad", "note": "HSE06's gap is 1.75 eV. At the charge 0, r²SCAN+rVV10 has another shape or spin than HSE06, and rev-vdW-DF2 starts from that. At the charge +1 the same atoms were 1.2 eV lower as another defect, in HSE06, which isn't counted. At the charge 0 the same atoms were 2.2 eV lower as another defect, in HSE06, which isn't counted.", "HSE06": 0.06, "screened hybrid": 0.04, "r²SCAN+rVV10": 0.03, "rev-vdW-DF2": -0.1}, {"member": "N_ad", "note": "HSE06's gap is 1.75 eV. At the charge +1 the same atoms were 0.8 eV lower as another defect, in r²SCAN+rVV10's rough search, which isn't counted. At the charge 0 the same atoms were 1.3 eV lower as another defect, in HSE06, which isn't counted.", "HSE06": -0.37, "screened hybrid": -0.43, "r²SCAN+rVV10": -0.43, "rev-vdW-DF2": -0.4}, {"member": "O_ad", "note": "No such level was found in or near the gap."}, {"member": "F_ad", "note": "HSE06's gap is 1.75 eV.", "HSE06": 0.0, "screened hybrid": -0.14, "r²SCAN+rVV10": -0.16, "rev-vdW-DF2": -0.24}, {"member": "Na_ad", "note": "HSE06's gap is 1.75 eV. A carrier spreads over the cell, so this is a shallow, band-like level whose depth is mostly set by the cell's size, above all in the screened hybrid. In r²SCAN+rVV10 it moves by +0.24 eV from Γ to the zone's boundary.", "HSE06": 0.43, "screened hybrid": 0.43, "r²SCAN+rVV10": 0.28, "rev-vdW-DF2": 0.3}, {"member": "Al_ad", "note": "HSE06's gap is 1.75 eV. A carrier spreads over the cell, so this is a shallow, band-like level whose depth is mostly set by the cell's size, above all in the screened hybrid. In r²SCAN+rVV10 it moves by +0.22 eV from Γ to the zone's boundary.", "HSE06": 0.38, "screened hybrid": 0.38, "r²SCAN+rVV10": 0.23, "rev-vdW-DF2": 0.26}, {"member": "S_ad", "note": "No such level was found in or near the gap."}, {"member": "Cl_ad", "note": "HSE06's gap is 1.75 eV.", "HSE06": -0.37, "screened hybrid": -0.47, "r²SCAN+rVV10": -0.47, "rev-vdW-DF2": -0.52}, {"member": "K_ad", "note": "HSE06's gap is 1.75 eV. A carrier spreads over the cell, so this is a shallow, band-like level whose depth is mostly set by the cell's size, above all in the screened hybrid. In r²SCAN+rVV10 it moves by +0.25 eV from Γ to the zone's boundary.", "HSE06": 0.44, "screened hybrid": 0.44, "r²SCAN+rVV10": 0.29, "rev-vdW-DF2": 0.32}, {"member": "Ti_ad", "note": "HSE06's gap is 1.75 eV. At the charge 0 the same atoms were 0.4 eV lower as another defect, in HSE06, which isn't counted. ", "HSE06": 0.37, "screened hybrid": 0.33, "r²SCAN+rVV10": 0.21, "rev-vdW-DF2": 0.11}, {"member": "Ni_ad", "note": "HSE06's gap is 1.75 eV.", "HSE06": -0.05, "screened hybrid": -0.63, "r²SCAN+rVV10": -0.78, "rev-vdW-DF2": -0.87}, {"member": "Cu_ad", "note": "HSE06's gap is 1.75 eV. The defect overlaps its images, so this value depends on the cell's size. In r²SCAN+rVV10 it moves by +0.14 eV from Γ to the zone's boundary.", "HSE06": 0.38, "screened hybrid": 0.36, "r²SCAN+rVV10": 0.23, "rev-vdW-DF2": 0.23}, {"member": "Mo_ad", "note": "HSE06's gap is 1.75 eV. At the charge 0, r²SCAN+rVV10 has another shape or spin than HSE06, and rev-vdW-DF2 starts from that. At the charge 0 the same atoms were 0.7 eV lower as another defect, in HSE06, which isn't counted.", "HSE06": 0.36, "screened hybrid": 0.35, "r²SCAN+rVV10": 0.17, "rev-vdW-DF2": -0.42}, {"member": "Pd_ad", "note": "HSE06's gap is 1.75 eV.", "HSE06": -0.94, "screened hybrid": -0.96, "r²SCAN+rVV10": -0.88, "rev-vdW-DF2": -0.9}, {"member": "In_ad", "note": "HSE06's gap is 1.75 eV. A carrier spreads over the cell, so this is a shallow, band-like level whose depth is mostly set by the cell's size, above all in the screened hybrid. In r²SCAN+rVV10 it moves by +0.22 eV from Γ to the zone's boundary.", "HSE06": 0.39, "screened hybrid": 0.39, "r²SCAN+rVV10": 0.24, "rev-vdW-DF2": 0.28}, {"member": "Sb_ad", "note": "HSE06's gap is 1.75 eV. At the charge 0, r²SCAN+rVV10 has another shape or spin than HSE06, and rev-vdW-DF2 starts from that.", "HSE06": -0.09, "screened hybrid": -0.09, "r²SCAN+rVV10": -0.1, "rev-vdW-DF2": -0.25}, {"member": "Hf_ad", "note": "HSE06's gap is 1.75 eV. In HSE06 the neutral adatom has moved one of the sheet's atoms 1.9 Å off its site, so this isn't a plain adatom's value.", "HSE06": -0.78, "screened hybrid": -0.75, "r²SCAN+rVV10": -0.79, "rev-vdW-DF2": -0.82}, {"member": "Pt_ad", "note": "HSE06's gap is 1.75 eV.", "HSE06": -0.93, "screened hybrid": -0.94, "r²SCAN+rVV10": -0.87, "rev-vdW-DF2": -0.89}, {"member": "Au_ad", "note": "HSE06's gap is 1.75 eV.", "HSE06": -0.21, "screened hybrid": -0.32, "r²SCAN+rVV10": -0.34, "rev-vdW-DF2": -0.38}, {"member": "Bi_ad", "note": "HSE06's gap is 1.75 eV.", "HSE06": -0.09, "screened hybrid": -0.14, "r²SCAN+rVV10": -0.13, "rev-vdW-DF2": -0.13}], "agreement": {"margin": 0.1, "all methods": {"on_each_member's_sign": {"agree": 13, "disagree": 1, "too_close_to_tell": 5}, "on_each_pair's_order": {"agree": 117, "disagree": 8, "too_close_to_tell": 46}}, "screened hybrid against HSE06": {"on_each_member's_sign": {"agree": 14, "disagree": 0, "too_close_to_tell": 5}, "on_each_pair's_order": {"agree": 137, "disagree": 3, "too_close_to_tell": 31}, "mean_difference": -0.0616, "mean_absolute_difference_as_percent_of_the_mean_size": 17.8, "mean_absolute_difference_in_changes_between_members_as_percent_of_their_mean_size": 19.5}, "r²SCAN+rVV10 against HSE06": {"on_each_member's_sign": {"agree": 14, "disagree": 0, "too_close_to_tell": 5}, "on_each_pair's_order": {"agree": 125, "disagree": 3, "too_close_to_tell": 43}, "mean_difference": -0.122, "mean_absolute_difference_as_percent_of_the_mean_size": 37.1, "mean_absolute_difference_in_changes_between_members_as_percent_of_their_mean_size": 28.4}, "rev-vdW-DF2 against HSE06": {"on_each_member's_sign": {"agree": 13, "disagree": 1, "too_close_to_tell": 5}, "on_each_pair's_order": {"agree": 118, "disagree": 7, "too_close_to_tell": 46}, "mean_difference": -0.182, "mean_absolute_difference_as_percent_of_the_mean_size": 52.3, "mean_absolute_difference_in_changes_between_members_as_percent_of_their_mean_size": 41.7}}}, {"quantity": "the (0/-1) level, in eV above the middle of each method's own gap", "methods_and_checks": ["Plane-wave DFT, of single defects or pairs in free-standing monolayers, in cells of 72 to 252 sites at Γ, with no spin–orbit coupling. Each charge's lowest shape and spin was searched for, and charged cells are corrected to a lone defect. HSE06, r²SCAN+rVV10 and rev-vdW-DF2 are relaxed on their own lattices. The screened hybrid, whose exact exchange follows the sheet's screening, is a single point on HSE06's structure. X_Y is X on a site of Y, v a vacancy, ad an adatom and i an interstitial. The levels missed their lab check, by about 15% of the gap against 12 that were measured on substrates, and ordered those no better than chance. HSE06's type of doping was right in 24 of 26 cases. No formation energy was checked against a measurement."], "members": [{"member": "H_ad", "note": "HSE06's gap is 1.75 eV. At the charge -1 the carrier is lower when spread over the cell in r²SCAN+rVV10, where a higher state that holds it is counted.", "HSE06": 1.08, "screened hybrid": 1.06, "r²SCAN+rVV10": 0.98, "rev-vdW-DF2": 0.83}, {"member": "C_ad", "note": "HSE06's gap is 1.75 eV. The defect overlaps its images, so this value depends on the cell's size. In r²SCAN+rVV10 it moves by +0.15 eV from Γ to the zone's boundary. At the charge 0, r²SCAN+rVV10 has another shape or spin than HSE06, and rev-vdW-DF2 starts from that. At the charge -1, r²SCAN+rVV10 has another shape or spin than HSE06, and rev-vdW-DF2 starts from that. At the charge -1 the carrier is lower when spread over the cell in r²SCAN+rVV10, where a higher state that holds it is counted. At the charge 0 the same atoms were 2.2 eV lower as another defect, in HSE06, which isn't counted. At the charge -1 the same atoms were 2.8 eV lower as another defect, in r²SCAN+rVV10's rough search, which isn't counted.", "HSE06": 1.14, "screened hybrid": 1.14, "r²SCAN+rVV10": 1.18}, {"member": "N_ad", "note": "HSE06's gap is 1.75 eV. At the charge 0 the same atoms were 1.3 eV lower as another defect, in HSE06, which isn't counted.", "HSE06": 0.53, "screened hybrid": 0.41, "r²SCAN+rVV10": 0.45, "rev-vdW-DF2": 0.46}, {"member": "O_ad", "note": "No such level was found in or near the gap."}, {"member": "F_ad", "note": "HSE06's gap is 1.75 eV.", "HSE06": 0.51, "screened hybrid": 0.42, "r²SCAN+rVV10": 0.37, "rev-vdW-DF2": 0.23}, {"member": "Na_ad", "note": "No such level was found in or near the gap."}, {"member": "Al_ad", "note": "No such level was found in or near the gap."}, {"member": "S_ad", "note": "No such level was found in or near the gap."}, {"member": "Cl_ad", "note": "HSE06's gap is 1.75 eV.", "HSE06": 0.49, "screened hybrid": 0.42, "r²SCAN+rVV10": 0.36, "rev-vdW-DF2": 0.27}, {"member": "K_ad", "note": "No such level was found in or near the gap."}, {"member": "Ti_ad", "note": "HSE06's gap is 1.75 eV. At the charge -1 the carrier is lower when spread over the cell in HSE06 and r²SCAN+rVV10, where a higher state that holds it is counted. At the charge 0 the same atoms were 0.4 eV lower as another defect, in HSE06, which isn't counted. ", "HSE06": 1.38, "screened hybrid": 1.29, "r²SCAN+rVV10": 1.11, "rev-vdW-DF2": 0.84}, {"member": "Ni_ad", "note": "No such level was found in or near the gap."}, {"member": "Cu_ad", "note": "No such level was found in or near the gap."}, {"member": "Mo_ad", "note": "HSE06's gap is 1.75 eV. At the charge 0, r²SCAN+rVV10 has another shape or spin than HSE06, and rev-vdW-DF2 starts from that. At the charge 0 the same atoms were 0.7 eV lower as another defect, in HSE06, which isn't counted. At the charge -1 the same atoms were 0.9 eV lower as another defect, in r²SCAN+rVV10's rough search, which isn't counted.", "HSE06": 1.0, "screened hybrid": 0.91, "r²SCAN+rVV10": 0.66, "rev-vdW-DF2": 0.7}, {"member": "Pd_ad", "note": "No such level was found in or near the gap."}, {"member": "In_ad", "note": "No such level was found in or near the gap."}, {"member": "Sb_ad", "note": "HSE06's gap is 1.75 eV. At the charge 0, r²SCAN+rVV10 has another shape or spin than HSE06, and rev-vdW-DF2 starts from that. At the charge -1 the carrier is lower when spread over the cell in HSE06 and r²SCAN+rVV10, where a higher state that holds it is counted.", "HSE06": 1.34, "screened hybrid": 1.24, "r²SCAN+rVV10": 1.1, "rev-vdW-DF2": 0.93}, {"member": "Hf_ad", "note": "No such level was found in or near the gap."}, {"member": "Pt_ad", "note": "No such level was found in or near the gap."}, {"member": "Au_ad", "note": "HSE06's gap is 1.75 eV. At the charge -1 the carrier is lower when spread over the cell in HSE06, where a higher state that holds it is counted.", "HSE06": 1.25, "screened hybrid": 1.14, "r²SCAN+rVV10": 1.0, "rev-vdW-DF2": 0.81}, {"member": "Bi_ad", "note": "No such level was found in or near the gap."}], "agreement": {"margin": 0.1, "all methods": {"on_each_member's_sign": {"agree": 9, "disagree": 0}, "on_each_pair's_order": {"agree": 22, "disagree": 1, "too_close_to_tell": 13}}, "screened hybrid against HSE06": {"on_each_member's_sign": {"agree": 9, "disagree": 0}, "on_each_pair's_order": {"agree": 26, "disagree": 0, "too_close_to_tell": 10}, "mean_difference": -0.0767, "mean_absolute_difference_as_percent_of_the_mean_size": 7.9, "mean_absolute_difference_in_changes_between_members_as_percent_of_their_mean_size": 10.6}, "r²SCAN+rVV10 against HSE06": {"on_each_member's_sign": {"agree": 9, "disagree": 0}, "on_each_pair's_order": {"agree": 25, "disagree": 1, "too_close_to_tell": 10}, "mean_difference": -0.168, "mean_absolute_difference_as_percent_of_the_mean_size": 18.2, "mean_absolute_difference_in_changes_between_members_as_percent_of_their_mean_size": 32.8}, "rev-vdW-DF2 against HSE06": {"on_each_member's_sign": {"agree": 8, "disagree": 0}, "on_each_pair's_order": {"agree": 18, "disagree": 0, "too_close_to_tell": 10}, "mean_difference": -0.314, "mean_absolute_difference_as_percent_of_the_mean_size": 33.1, "mean_absolute_difference_in_changes_between_members_as_percent_of_their_mean_size": 38.7}}}]}